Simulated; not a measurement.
{"material": "amorphous Ge₄₄Te₅₆", "nominal_atomic_percent": {"Ge": 44.0, "Te": 56.0}, "how_its_cells_were_made": "A learned potential (a NEP) cooled 6 melts of about 100 atoms (starting temperature 1200 K) at 0.7 to 2.1 K/ps, under 0.3 GPa, and another, PET-MAD, annealed them. VASP, in r²SCAN+rVV10 without spin, then relaxed each glass's atoms and volume at 0 K. The melts were cooled under a load, which was chosen to bring six trial glasses near their measured densities. So fast a quench leaves more disorder than a real glass has, and the composition may really crystallise or unmix.", "cell": "Number 4 of 6. One cell's values scatter about the glass's.", "atoms_in_the_cell": {"Ge": 44, "Te": 56}, "structure": {"method": "A learned potential's quench, last relaxed in r²SCAN+rVV10 by our DFT code.", "cubic_cell_side_angstrom": 14.603, "positions_angstrom": {"Ge": [[6.58, 12.68, 13.93], [9.12, 3.46, 1.74], [6.24, 0.69, 2.59], [8.37, 11.34, 10.72], [4.02, 11.55, 11.37], [1.23, 8.08, 10.79], [6.31, 0.31, 7.22], [0.16, 7.15, 3.29], [3.67, 12.97, 7.68], [11.89, 9.17, 1.65], [2.49, 1.44, 14.43], [10.15, 7.38, 1.33], [3.28, 5.48, 13.11], [13.61, 14.17, 4.05], [6.31, 2.9, 13.93], [13.89, 9.91, 7.95], [2.66, 10.63, 7.55], [13.18, 1.13, 11.53], [7.53, 6.16, 13.45], [14.51, 13.88, 7.67], [5.95, 8.21, 6.29], [1.13, 8.11, 1.19], [9.85, 0.09, 4.62], [14.32, 14.25, 0.31], [0.7, 10.03, 5.78], [6.16, 4.71, 10.37], [3.97, 3.08, 13.09], [8.61, 11.09, 0.16], [1.86, 4.8, 4.98], [10.75, 13.3, 13.04], [13.61, 8.24, 14.56], [12.2, 1.8, 7.55], [10.84, 7.26, 9.18], [13.11, 1.77, 0.79], [4.41, 9.35, 2.79], [5.54, 4.13, 4.92], [8.94, 5.47, 5.56], [0.16, 11.42, 12.44], [10.35, 0.04, 9.3], [7.67, 5.6, 8.39], [10.4, 12.46, 7.85], [8.03, 8.99, 7.45], [2.82, 1.8, 6.46], [2.97, 12.17, 0.36]], "Te": [[11.71, 4.41, 6.84], [11.57, 2.17, 13.29], [2.6, 10.07, 13.16], [14.01, 4.74, 4.02], [8.54, 14.02, 11.36], [5.77, 13.3, 9.24], [10.11, 4.47, 9.21], [13.48, 9.0, 12.06], [4.32, 9.39, 9.22], [3.16, 6.47, 0.94], [0.82, 11.46, 9.44], [8.81, 0.93, 7.04], [10.5, 6.28, 13.58], [8.16, 7.94, 9.88], [8.01, 3.76, 12.08], [12.92, 8.86, 4.07], [12.45, 13.27, 10.89], [10.42, 5.47, 3.16], [6.33, 10.45, 12.33], [13.07, 5.67, 14.53], [0.99, 12.7, 5.43], [5.27, 11.9, 1.66], [7.8, 8.57, 0.96], [5.35, 2.76, 7.36], [2.3, 7.38, 4.8], [1.28, 5.49, 11.52], [8.22, 11.48, 6.65], [11.48, 10.33, 9.03], [13.8, 2.66, 9.54], [7.91, 13.31, 3.47], [14.38, 7.42, 8.57], [8.43, 9.37, 3.63], [4.13, 13.85, 12.98], [4.37, 6.88, 7.87], [11.36, 1.63, 2.83], [14.28, 1.52, 5.77], [10.18, 7.74, 6.5], [11.56, 12.72, 5.4], [10.36, 11.38, 2.15], [4.36, 2.81, 10.55], [6.56, 4.91, 1.02], [13.29, 11.94, 0.18], [7.66, 2.64, 3.95], [2.19, 0.28, 8.76], [6.82, 6.89, 4.21], [3.44, 3.13, 3.61], [10.19, 10.56, 12.7], [1.93, 4.21, 7.48], [1.87, 10.36, 2.43], [1.73, 14.21, 1.98], [4.85, 10.37, 5.3], [5.26, 6.77, 11.88], [7.68, 0.91, 0.31], [0.91, 0.26, 12.55], [4.69, 13.94, 5.42], [0.73, 3.23, 0.86]]}}, "density": {"method": "The volume that VASP's r²SCAN+rVV10 gave after the learned potential's quench.", "known_error": "It was about 4% under the measured density in 32 chalcogenide glasses and films.", "g_per_cm3": 5.51}, "thermal_conductivity": {"method": "Calculated by the harmonic theory of Allen and Feldman, in r²SCAN+rVV10 without spin, by our plane-wave PAW DFT code. That relaxed the cell's atoms again at its volume, to 0.003 eV/Å, and found its force constants by perturbation theory, at 300 eV and Γ. They were interpolated to 4×4×4 wavevectors. The long-ranged forces of the Born charges are left out in this cell, where the filled and empty levels at that k-point, which may be a defect's, lie within 0.5 eV, and the levels there are smeared by 0.05 eV. A mode's diffusivity sums its couplings to the others by the heat flux, and we gave that sum's delta function a Gaussian's standard deviation of 0.31 meV, which is four spacings of the lower half of the modes. The modes have Bose–Einstein statistics, and the structure is frozen at every temperature. Anharmonicity, the long free paths of sound waves, any electrons' heat and a film's interfaces are left out.", "known_error": "It usually reads low, and it failed its check on changes. For about 35 chalcogenide glasses and films at room temperature, it gave a median of about 0.75 of the measured value, and 0.6 to 1.15 for eight in ten. Most bulk selenides read about 0.7, as did Ge₂Sb₂Te₅, the best-measured film, while one laboratory's films and two Te-rich glasses mostly read high. It followed the changes among bulk Ge–Ga–Se glasses, but among like tellurides it did worse than assuming none. Other temperatures are unchecked, and many such glasses soften or crystallise below 600 K.", "at_300_k_w_per_m_k": 0.155, "along_x_y_and_z_at_300_k_w_per_m_k": [0.174, 0.148, 0.142], "by_temperature_w_per_m_k": {"100 K": 0.144, "150 K": 0.15, "200 K": 0.153, "250 K": 0.154, "300 K": 0.155, "400 K": 0.155, "500 K": 0.156, "600 K": 0.156}}, "notes_on_the_results": {"remarks": ["4 of the 6 melts showed Bragg peaks at first, and ended amorphous only when cooled again, faster."]}, "run_times": ["r²SCAN+rVV10 relaxation, perturbation theory and Allen–Feldman sums in our DFT code (100 atoms): 1,117 s on 16 vCPUs (AMD EPYC)."]}